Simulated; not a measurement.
{"formula": "CaRuO3", "space_group": "I4/mcm", "property": "magnetic ground state among collinear orders", "method": {"name": "r²SCAN", "program": "dft", "known_error": "On oxides and halides that come out as metals without a U in our tests, it told rightly whether a magnet has a net moment or is an antiferromagnet in 25 of 44, and gave moments to 32 of 38 that have no magnetic order. Its competing phases and elements may have used any of our builds. Put on one zero, their energies agreed within 0.13 meV per atom in nine of ten, but about one magnetic run in fifty ended in another state."}, "notes": ["The moments are spins alone, and a site's is that within a sphere whose radius is about 0.4 of its atom's shortest bond. That holds only a third to three quarters of a 4d or 5d ion's spin.", "A label such as O1 counts that element's sites, in the structure's order.", "Without a U, r²SCAN can turn an insulating oxide or halide with moments into a metal.", "r²SCAN can give a metal moments that are too large, or that the real one lacks, and can choose the wrong order."], "caution": "Some of these results are doubtful; see the notes after them.", "values": {"magnetic_order": "ferromagnetic", "kind_of_order_is_decided_in_this_method": true, "net_moment_μB_per_formula_unit": 2.0, "magnetisation_T": 0.41, "site_moments_μB": {"Ru": 1.12, "O1": 0.16, "O2": 0.16}, "spin_polarisation_at_fermi_level_percent": -100, "whole_band_gap_of_the_insulating_spin_eV": 0.42, "list_of_orders": [{"order": "parallel spins", "energy_meV_per_magnetic_atom": 0}, {"order": "spins opposed in none of the Ru–Ru pairs at 3.80 Å and half at 3.96 Å", "energy_meV_per_magnetic_atom": 25}, {"order": "spins opposed in none of the Ru–Ru pairs at 3.80 Å and all at 3.96 Å", "energy_meV_per_magnetic_atom": 75}, {"order": "spins opposed in half of the Ru–Ru pairs at 3.80 Å and none at 3.96 Å", "energy_meV_per_magnetic_atom": 83}, {"order": "spins opposed in all of the Ru–Ru pairs at 3.80 Å and all at 3.96 Å", "energy_meV_per_magnetic_atom": 179}]}, "structure": {"cell": {"a": 5.377, "c": 7.907}, "sites": [["Ca", "4b", 0, 0.5, 0.25], ["Ru", "4c", 0, 0, 0], ["O", "4a", 0, 0, 0.25], ["O", "8h", 0.1815, 0.6815, 0]], "relaxed_in": "r²SCAN", "starting_structure": "a calculated one from the Alexandria database"}, "ground_state": {"method": "r²SCAN", "program": "dft", "energy_above_hull_meV_per_atom": 53}, "notes_on_the_results": {"notes": ["By their coarse meshes of k-points, the list's energies can be several meV off.", "The polarisation is averaged over about 0.1 eV, and is negative since it favours the minority spin.", "The crystal lies 53 meV per atom above another structure of this formula, a measured one (COD 1533864) in space group Pnma.", "The pairs that O bridges at over 140° are Ru–O–Ru at 3.80 Å (149°) and 3.95 Å (180°).", "This is the lowest state found from nine collinear starts. The list's distances and energies, per Ru, are from rougher runs with fewer k-points, on the structure relaxed from parallel spins. With the two compared states relaxed and with the full k-points, the best other state lies 19.3 meV per Ru higher. The best other state turns over less often than the simplest orders do, as with two layers up and two down, or unevenly, as with one spin in four. Against parallel spins, the lowest of the simplest lies at +64 meV per Ru with the full k-points. The list leaves out further states, from +98 up.", "The Ru ions lie on a symmetry axis and, by a rough count from the net moment, may have their d level partly filled, and no run started from a Jahn–Teller distortion that alternates from ion to ion. So r²SCAN could have missed a gap that needs such a distortion, or an order of the orbitals or charges.", "It is a half-metal, with its gap in the majority spin.", "The ground state leaves out spin–orbit coupling, which is strong on Ru, and can change or remove the moments, and with them the order and any gap."]}}